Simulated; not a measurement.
{"step": "SiI2OH* → SiIOH* + I*", "face": "Mo₃Si(110)", "about": "Part of a network of reactions for the thermal atomic layer deposition of Mo3Si on itself. The slab was cut from the crystal at rev-vdW-DF2's lattice (a = 4.891 Å), and is 6.7 Å thick, with its lowest 44% of atoms held and Si outermost. In rev-vdW-DF2 it had the lowest surface energy of 15 endings of 5 low-index faces that aren't polar, each in its smallest cell, at chemical potentials midway between those of the film's equilibria with its two neighbouring solids. In rev-vdW-DF2's tests of this slab with Cl, CO and an adatom, a finer k-mesh than the energies' moved an energy of adsorption by up to 0.008 eV (0.5%), a wider cell (where the site was the same) by 0.005 eV (0.3%), and more held layers by 0.05 eV (3.1%), where the percentages are of those energies' mean size.", "method": "Plane-wave PAW DFT in our DFT code. rev-vdW-DF2 made the structures and vibrations, from starts that learned potentials proposed, and r²SCAN+rVV10, optB88-vdW and RPBE are single points on those structures. optB88-vdW is close kin to rev-vdW-DF2, so their agreement shows little, and RPBE has no dispersion, so it binds large fragments too weakly. A star marks what is adsorbed. Each fragment is alone in its cell on a clean face, where a film that grows is crowded and rough. Energies are electronic, with no zero-point energy unless they say so. The slab is Mo48Si24, with its lowest 32 atoms held, in a cell of 1.35 nm² by 25 Å, with a dipole correction. Its k-mesh is 2×2 shifted for structures and 3×3 shifted for energies, which are extrapolated from a Gaussian smearing of 0.2 eV. Each energy had a search for lower electronic states. rev-vdW-DF2's also tested for a magnet, and the other methods have spin only where it found one. Wavenumbers are with the slab held still, so by the reduced mass the stretch of a bond to one of its atoms is too low, by up to about half where that atom is much the lighter. Reactants and products are each at their lowest found, and apart, from runs that aren't among those timed here. Atoms count as bonded within 1.22 times the sum of their covalent radii plus 0.1 Å, and hollows of different stacking aren't told apart.", "search": "The learned potential PET-MAD began 18 scans and 40 guesses with the bonds half made, and refined the lowest, which it also tried at 24 other places. Another learned potential climbed from 32 copies of the lowest tops. DFT tried 2 of the lowest paths, and a lower one may exist. Moves between sites and conformers are taken to be faster than the step. One calculator jumped between all these structures, which is the likely cause of any warning on its trajectory's energy.", "known_errors": ["Against 15 barriers of small molecules on Ru, Rh, Ir and NiAl, derived from measurements (three are those of functionals that match molecular beams, one of them RPBE), the mean absolute error was 0.41 eV (46% of the mean size) in rev-vdW-DF2, 0.50 (55%) in r²SCAN+rVV10, 0.35 (39%) in optB88-vdW and 0.16 (18%) in RPBE. On average rev-vdW-DF2 put the 7 from the gas 0.56 eV (77%) too low, the 5 splittings on the surface 0.29 eV (31%) too low and the 3 recombinations 0.28 eV (22%) too high. In rev-vdW-DF2, 29 differences between them of over 0.2 eV (0.87 on average) were 58% off, and 86% had the right sign. So rev-vdW-DF2 missed our pass mark (0.2 eV and 25%, with differences under 50% off and 85% right in sign). RPBE met it. Trends between faces are barely tested. No measured case had a halogen, a precursor or a large ligand, or was on Mo or a silicide.", "A random 162 steps were searched again on PET-MAD alone, about three times as hard and from another seed. In rev-vdW-DF2 its top was over 0.1 eV lower (about 14% of a typical barrier) in 24, and that much higher in 11. Only 10 of the lower ones were converged saddles that lead to the products, and those were at most 0.5 eV lower.", "As a test of the program alone, VASP made r²SCAN+rVV10 single points on the same structures for 1099 steps of smaller fragments without spin. Its barriers differed from our DFT code's by a mean 0.004 eV (0.6% of their mean size), and by at most 0.03."], "outcome": "The top is a saddle that was converged on DFT's forces, with a negative curvature along its mode. DFT relaxations from its two sides gave the structures before and after it. Those could stop at 0.05 eV/Å, so either may be a shelf and no true minimum.", "top_above_the_reactants_eV": {"rev-vdW-DF2": 0.17, "r²SCAN+rVV10": 0.16, "optB88-vdW": 0.17, "RPBE": 0.18, "range": "0.02 eV, 12% of their mean size (0.01 eV without RPBE)"}, "reaction_energy_eV": {"rev-vdW-DF2": 0.1, "r²SCAN+rVV10": 0.07, "optB88-vdW": 0.12, "RPBE": 0.05, "range": "0.07 eV, of values near zero (0.05 eV without RPBE)", "signs": "agree"}, "rates": {"about": "By transition-state theory, at kT/h over the highest in free energy of the top and the two sides, with no tunnelling, diffusion or count of equivalent paths. Where two fragments meet, a constant is per site, and is to be multiplied by both coverages. The adsorbate's atoms vibrate harmonically on a rigid slab, with imaginary modes and those under 50 cm⁻¹ raised to that, which understates the entropy of what is loosely bound.", "°C": [200, 300, 400], "forward": {"rev-vdW-DF2_zero_point_change_to_the_top_eV": 0.0, "rev-vdW-DF2_prefactor_over_the_top_at_300_°C_per_s": "2.5e+12", "log10_rate_constant_per_s": {"rev-vdW-DF2": [10.6, 10.9, 11.1], "r²SCAN+rVV10": [10.7, 11.0, 11.2], "optB88-vdW": [10.6, 10.9, 11.1], "RPBE": [10.5, 10.9, 11.1], "range": [0.2, 0.1, 0.1], "range_without_RPBE": [0.1, 0.1, 0.1]}}, "backward": {"rev-vdW-DF2_zero_point_change_to_the_top_eV": 0.0, "rev-vdW-DF2_prefactor_over_the_top_at_300_°C_per_s": "1.8e+12", "log10_rate_constant_per_s": {"rev-vdW-DF2": [11.5, 11.7, 11.8], "r²SCAN+rVV10": [11.3, 11.5, 11.6], "optB88-vdW": [11.8, 11.9, 11.9], "RPBE": [10.9, 11.2, 11.3], "range": [0.9, 0.7, 0.6], "range_without_RPBE": [0.5, 0.4, 0.3]}}}, "in_rev-vdW-DF2": {"apart": {"SiI2OH*": "Si to 1 Mo; I to 1 Mo (×2)", "I*": "I to 1 Mo and 1 Si", "SiIOH*": "Si to 1 Mo and 1 Si; I to 1 Mo"}, "along_the_path": {"before": {"eV_against_the_top_on_the_structures_mesh": -0.17, "parting_Si3–I5_Å": 2.73, "bonded": "Si to 1 Mo; I to 1 Mo (×2)"}, "top": {"eV_against_the_top_on_the_structures_mesh": 0.0, "parting_Si3–I5_Å": 4.04, "bonded": "Si to 1 Mo and 1 Si; I to 1 Mo (×2)"}, "after": {"eV_against_the_top_on_the_structures_mesh": -0.05, "parting_Si3–I5_Å": 4.88, "bonded": "Si to 1 Mo and 1 Si; I to 1 Mo; I to 1 Mo and 1 Si"}}, "at_the_top": {"bonds_to_the_slab_Å": {"Si3–Mo(s)": [2.41], "Si3–Si(s)": [2.58], "I4–Mo(s)": [2.99], "I5–Mo(s)": [2.85]}, "own_bonds_Å": {"O1–H2": 0.97, "O1–Si3": 1.65, "Si3–I4": 2.56}, "bader_charge_e": -0.41, "bader_charges_e": {"O1": -1.37, "H2": 0.58, "Si3": 1.2, "I4": -0.39, "I5": -0.42}, "work_function_eV": {"clean": 4.7, "with_it": 4.86}, "d_band_centre_of_the_bonded_atoms_when_clean_eV": -0.28, "largest_move_of_a_slab_atom_Å": 0.15, "wavenumbers_cm-1": "16i 32 41 51 63 87 110 159 162 205 277 336 771 864 3681", "structure_Å": "O1 0.00 0.00 3.20; H2 0.90 0.38 3.19; Si3 -0.52 -0.64 1.77; I4 -2.86 -1.42 2.50; I5 0.84 -4.40 2.33; Mo(s) 0.21 -0.98 -0.50; Si(s) -1.41 1.03 0.02; Mo(s) -2.95 -1.22 -0.49; Mo(s) 1.03 -4.06 -0.48"}}, "run_times": ["a search for a fragment's poses with the learned potential PET-MAD (77 atoms): 408 s on 16 vCPUs (AMD EPYC).", "a search for a step's saddles with the learned potential PET-MAD (77 atoms): 532 s on 16 vCPUs (AMD EPYC).", "rev-vdW-DF2 search for a saddle and its ends in our DFT code, with the learned potential PET-MAD choosing the steps, 2 runs (77 atoms): 186 to 610 s each on 16 vCPUs (AMD EPYC).", "rev-vdW-DF2 relaxation of a slab in our DFT code (72 atoms): 31 s on 16 vCPUs (AMD EPYC).", "rev-vdW-DF2 single point on a slab in our DFT code, with a search for lower electronic states, 3 runs (72 to 77 atoms): 15 to 378 s each on 16 vCPUs (AMD EPYC, Intel Xeon).", "r²SCAN+rVV10 single point on a slab in our DFT code, with a search for lower electronic states, 2 runs (72 to 77 atoms): 108 to 223 s each on 16 vCPUs (AMD EPYC, Intel Xeon).", "optB88-vdW single point on a slab in our DFT code, with a search for lower electronic states, 2 runs (72 to 77 atoms): 43 to 62 s each on 16 vCPUs (AMD EPYC).", "RPBE single point on a slab in our DFT code, with a search for lower electronic states, 2 runs (72 to 77 atoms): 35 to 54 s each on 16 vCPUs (AMD EPYC).", "searches for saddles and their ends with a learned potential, and not DFT (77 atoms): 16 s on one shared H100.", "rev-vdW-DF2 force constants of an adsorbate by finite differences in our DFT code (77 atoms): 330 s on 16 vCPUs (AMD EPYC)."]}